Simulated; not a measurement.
{"formula": "CaMgPt2Ga4", "space_group": "Amm2", "property": "plasma frequency and Fermi velocity", "method": {"name": "r²SCAN", "program": "The DFT code and BoltzTraP2 26.3.1", "known_error": "In our tests on 28 metals, its plasma frequencies missed the measured ones by 13% in the median and were mostly too high, most of all in the magnets Fe and FeSn, at 1.7 and 2.6 times the measured."}, "notes": ["BoltzTraP2 interpolated the bands from 1777 irreducible k-points. The sums over the Fermi surface are at 300 K, without spin–orbit coupling. The plasma frequency is Drude's, unscreened. All electrons are taken to have one mean free path λ, which isn't calculated. Correlations that make electrons heavier are left out."], "structure": {"cell": {"a": 7.049, "b": 4.194, "c": 9.691}, "sites": [["Ca", "2a", 0, 0, 0], ["Mg", "2b", 0.5, 0, 0.1503], ["Pt", "2a", 0, 0, 0.2858], ["Pt", "2b", 0.5, 0, 0.866], ["Ga", "4c", 0.2043, 0, 0.7108], ["Ga", "4c", 0.3068, 0, 0.4342]], "relaxed_in": "r²SCAN", "starting_structure": "a calculated one from the Open Quantum Materials Database"}, "values": {"plasma_frequency_eV": 5.25, "rms_fermi_velocity_1e5_m_per_s": 7.67, "resistivity_times_mean_free_path_1e-16_ohm_m2": 14.5, "lowest_plasma_frequency_eV": 4.5, "highest_plasma_frequency_eV": 5.98, "resistivity_times_mean_free_path_along_best_axis_1e-16_ohm_m2": 11.3, "resistivity_times_mean_free_path_along_worst_axis_1e-16_ohm_m2": 18.3}, "ground_state": {"method": "r²SCAN", "program": "dft", "energy_above_hull_meV_per_atom": 30, "magnetic_order": "none"}, "notes_on_the_results": {"notes": ["The plasma frequency is 5.98 eV along b, 5.16 along a and 4.50 along c, with a root mean square of 5.25. On their own k-mesh, these sums have 0.32 states per eV and atom at the Fermi level.", "The resistivity times λ is 11.3 × 10⁻¹⁶ Ω m² along b, 15.6 along a and 18.3 along c, with a harmonic mean of 14.5."]}, "run_times": {"this_property": ["r²SCAN single point with band energies (8 atoms, 288 k-points, bands at 102 k-points): 32 s on 4 vCPUs (AMD EPYC).", "r²SCAN single point with band energies, 6 runs (8 atoms, 288 k-points): from 14 s (bands at 264 k-points) to 35 s (bands at 1,777 k-points) on 16 vCPUs (AMD EPYC), summing to 2.1 min.", "BoltzTraP2, band interpolation and Boltzmann transport, 4 runs (8 atoms, 5 bands): from 10 s (264 irreducible k-points) to 31 s (1,777 irreducible k-points) on 4 vCPUs (AMD EPYC), summing to 65 s.", "Together these used 40 vCPU-minutes."]}}